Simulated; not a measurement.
{"formula": "Ni2Rh3Cu", "space_group": "C2/c", "property": "Bader charges", "method": {"name": "r²SCAN, with Bader's analysis of the density", "program": "our DFT code", "known_error": "In our tests on over 100 crystals, our DFT code's and VASP's mean charges of an element differed by 0.01 e in the median, and by about 0.3 e at most, in perchlorates, where our DFT code's match a calculation with all the electrons."}, "notes": ["A Bader charge is not an oxidation state: in a salt it's usually smaller, and in an alloy it also counts how the atoms share the space.", "Our own script averages the atoms' charges, and gives any maximum of the density on a bond between two like atoms of a non-metal or metalloid to those atoms.", "Electrons between the atoms, as in an electride, count as an atom's unless the density has a maximum there.", "The remaining notes are on the crystal's structure and ground state.", "r²SCAN can give a metal moments that are too large, or that the real one lacks, and can choose the wrong order."], "caution": "The crystal's structure or ground state is in some doubt; see the notes after the results.", "structure": {"cell": {"a": 12.849, "b": 5.187, "c": 4.526, "beta": 89.56}, "sites": [["Ni", "8f", 0.1684, 0.1232, 0.0816], ["Rh", "4e", 0, 0.3739, 0.25], ["Rh", "8f", 0.1684, 0.3709, 0.5878], ["Cu", "4e", 0, 0.8847, 0.25]], "relaxed_in": "r²SCAN", "starting_structure": "a calculated one from the Alexandria database"}, "values": {"mean_charges_e": {"Ni": 0.17, "Rh": -0.16, "Cu": 0.14}, "mean_basin_volumes_Å3": {"Ni": 10.7, "Rh": 14.3, "Cu": 10.9}}, "ground_state": {"method": "r²SCAN", "program": "our DFT code", "energy_above_hull_meV_per_atom": 60, "magnetic_order": "ferromagnetic"}, "notes_on_the_results": {"notes": ["The remaining notes are on the crystal's structure and ground state.", "The ground state leaves out spin–orbit coupling, which is strong on Rh, and can change or remove the moments, and with them the order and any gap."]}, "run_times": {"this_property": ["Our DFT code, r²SCAN single point with Bader charges (12 atoms, 560 k-points, spin-polarised): 92 s on 16 vCPUs (Intel Xeon)."]}}